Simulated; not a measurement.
{"formula": "KSrVSe4", "space_group": "P2_1/m", "property": "Bader charges", "method": {"name": "r²SCAN+rVV10, with Bader's analysis of the density", "program": "our DFT code", "known_error": "In our tests on over 100 crystals, our DFT code's and VASP's mean charges of an element differed by 0.01 e in the median, and by about 0.3 e at most, in perchlorates, where our DFT code's match a calculation with all the electrons."}, "notes": ["Sites are numbered by element in the order of the structure's list, and are given only where an element's atoms differ by 0.05 e or more.", "A Bader charge is not an oxidation state: in a salt it's usually smaller, and in an alloy it also counts how the atoms share the space.", "Our own script averages the atoms' charges, and gives any maximum of the density on a bond between two like atoms of a non-metal or metalloid to those atoms.", "The remaining notes are on the crystal's structure and ground state.", "The gap in r²SCAN+rVV10 is typically 20 to 30% too narrow, by our tests."], "values": {"mean_charges_e": {"K": 0.83, "Sr": 1.52, "V": 1.42, "Se": -0.95}, "charges_of_unlike_sites_e": {"Se1": -0.98, "Se2": -0.94, "Se3": -0.93}, "mean_basin_volumes_Å3": {"K": 21.8, "Sr": 19.5, "V": 10.6, "Se": 37.9}}, "structure": {"cell": {"a": 6.889, "b": 6.906, "c": 8.99, "beta": 108.12}, "sites": [["K", "2e", 0.2134, 0.25, 0.4257], ["Sr", "2e", 0.2711, 0.25, 0.9545], ["V", "2e", 0.7001, 0.25, 0.802], ["Se", "2e", 0.8788, 0.25, 0.0614], ["Se", "2e", 0.9037, 0.25, 0.6469], ["Se", "4f", 0.4851, 0.5077, 0.7489]], "relaxed_in": "r²SCAN+rVV10", "starting_structure": "a calculated one from the Alexandria database"}, "ground_state": {"method": "r²SCAN+rVV10", "program": "our DFT code", "energy_above_hull_meV_per_atom": 0, "magnetic_order": "none"}, "run_times": {"this_property": ["Our DFT code, r²SCAN+rVV10 single point with Bader charges (14 atoms, 96 k-points): 23 s on 16 vCPUs (Intel Xeon)."]}}